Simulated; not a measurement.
{"formula": "NaBi2SbO6", "space_group": "R3", "property": "spin–orbit splittings at the band edges", "method": {"name": "r²SCAN with spin–orbit coupling", "program": "dft", "known_error": "In our tests on 11 semiconductors with no atom heavier than tellurium, r²SCAN's split-off energies were typically 5% under the measured ones (in Carrier and Wei, arXiv:cond-mat/0403409), while its gaps are usually too narrow, and its spin splittings have had only one test against measurement (Sakano et al., arXiv:1205.3005)."}, "notes": ["The bands, and so the gap, were made self-consistent with spin–orbit coupling, with no atom moved.", "Coordinates of k are in the reciprocal axes of the conventional cell.", "The remaining notes are on the crystal's structure and ground state.", "With spin–orbit coupling a gap in r²SCAN is usually too narrow, so it needn't be nearer the real one than the gap without."], "values": {"r²SCAN_gap_without_the_coupling_eV": 3.62, "r²SCAN_gap_with_the_coupling_eV": 3.01, "valence_top_at": "near k = (0.33, −0.08, 1.42)", "conduction_bottom_at": "near k = (0.17, 0.33, 1.08)", "valence_spin_splitting_meV": 12, "conduction_spin_splitting_meV": 380}, "structure": {"cell": {"a": 5.812, "c": 14.586}, "sites": [["Na", "3a", 0, 0, 0], ["Bi", "3a", 0, 0, 0.2204], ["Bi", "3a", 0, 0, 0.7216], ["Sb", "3a", 0, 0, 0.5125], ["O", "9b", 0.0303, 0.7559, 0.6054], ["O", "9b", 0.0843, 0.3387, 0.1132]], "relaxed_in": "r²SCAN", "starting_structure": "a calculated one from the Alexandria database"}, "ground_state": {"method": "r²SCAN", "program": "dft", "energy_above_hull_meV_per_atom": 28, "magnetic_order": "none"}, "notes_on_the_results": {"notes": ["Without the coupling, neither edge is a threefold level that lies clear of the other bands, so no split-off energy is given.", "Spins at the valence edge: the band's two branches lie 12 meV apart. The edge is a valley away from the k-points at which time reversal makes them meet, so it has no linear coefficient.", "Spins at the conduction edge: the band's two branches lie 383 meV apart. The edge is a valley away from the k-points at which time reversal makes them meet, so it has no linear coefficient. Of such points the band comes nearest to the edge at the zone-boundary point k = (0, 0.5, 1), 146 meV higher, near which its branches part by 2αk, with α of 1.17 eV Å roughly along [1 −2 0], 0.76 roughly along [3 3 1], and 0.14 at right angles to both.", "The remaining notes are on the crystal's structure and ground state.", "Without spin–orbit coupling, a wide gap in r²SCAN of an oxide of Bi is typically within about 10% of the measured edge of absorption."]}, "run_times": {"this_property": ["r²SCAN+SOC single point with band energies (10 atoms, 4×4×4 k-mesh, with a search for the band edges over many further k-points): 8 s on 16 vCPUs (AMD EPYC)."]}}